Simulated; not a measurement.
{"formula": "Sc4CoNi", "space_group": "C2/c", "property": "altermagnetism and spin splitting", "method": {"name": "r²SCAN", "program": "dft", "known_error": "Its classing of a given order agreed with a second analysis for all 137 antiferromagnets in our tests, so it is as sure as the calculated order and structure."}, "notes": ["The remaining notes are on the crystal's structure and ground state.", "r²SCAN puts the magnetic metals Cr, Fe and Co too low in energy beside many of their compounds, so one that has been made can seem unstable, most of all where that element is among its competing phases.", "r²SCAN can give a metal moments that are too large, or that the real one lacks, and can choose the wrong order."], "values": {"is_altermagnet": false, "largest_spin_moment_within_a_sphere_μB": 0.58}, "structure": {"cell": {"a": 8.113, "b": 12.029, "c": 5.646, "beta": 122.91}, "sites": [["Sc", "8f", 0.1284, 0.1761, 0.1001], ["Sc", "8f", 0.1992, 0.4355, 0.273], ["Co", "4e", 0, 0.9998, 0.25], ["Ni", "4e", 0, 0.6366, 0.25]], "relaxed_in": "r²SCAN", "starting_structure": "a calculated one from the Alexandria database"}, "ground_state": {"method": "r²SCAN", "program": "dft", "energy_above_hull_meV_per_atom": 67, "magnetic_order": "antiferromagnetic"}, "notes_on_the_results": {"notes": ["In the calculated order, spins are parallel out to 5.65 Å, and opposed in 2/3 of the Co–Co pairs at 6.93 Å and in none at 6.99 Å. The real crystal's pattern can be another.", "It isn't an altermagnet, since a translation takes one spin's atoms to the other's, which makes the two spins' bands the same at every k-point. None of the orders that were searched is one."]}}